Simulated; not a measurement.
{"formula": "C24H14F12N4O8Rh2", "space_group": "P-1", "property": "effective masses", "method": {"name": "r²SCAN+rVV10 without spin–orbit coupling or phonons, as the bare bands' conductivity masses, averaged over each edge's carriers at 300 K", "program": "The DFT code and BoltzTraP2 26.3.1"}, "notes": ["A carrier's mass is the harmonic mean over directions.", "The distance to the next band is the least at one k-point, among the states within 0.1 eV of the edge.", "Values are capped at 50 mₑ. A heavier mass is only rough, and the interpolation's noise can make it far too light.", "Coordinates of k are in the reciprocal axes of the conventional cell."], "caution": "Some of these results are doubtful; see the notes after them.", "structure": {"cell": {"a": 8.46, "b": 9.217, "c": 11.71, "alpha": 66.77, "beta": 87.77, "gamma": 62.06}, "sites": [["Rh", "2i", 0.0128, 0.0126, 0.0978], ["C", "2i", 0.0414, 0.6808, 0.1241], ["C", "2i", 0.0731, 0.4876, 0.2026], ["C", "2i", 0.1057, 0.0465, 0.3507], ["C", "2i", 0.2077, 0.1926, 0.6136], ["C", "2i", 0.3244, 0.0341, 0.469], ["C", "2i", 0.3195, 0.5741, 0.4481], ["C", "2i", 0.3471, 0.8587, 0.0138], ["C", "2i", 0.3622, 0.5629, 0.566], ["C", "2i", 0.3593, 0.0931, 0.5588], ["C", "2i", 0.4572, 0.5115, 0.3822], ["C", "2i", 0.4437, 0.2388, 0.9744], ["C", "2i", 0.4692, 0.941, 0.4135], ["O", "2i", 0.021, 0.735, 0.0067], ["O", "2i", 0.0447, 0.7601, 0.1892], ["O", "2i", 0.2627, 0.8779, 0.9185], ["O", "2i", 0.2872, 0.9008, 0.1023], ["N", "2i", 0.0427, 0.0361, 0.2691], ["N", "2i", 0.1545, 0.0748, 0.4398], ["H", "2i", 0.1381, 0.1159, 0.6572], ["H", "2i", 0.1793, 0.6329, 0.4068], ["H", "2i", 0.1064, 0.3222, 0.5395], ["H", "2i", 0.2574, 0.2189, 0.6834], ["H", "2i", 0.2547, 0.6126, 0.617], ["H", "2i", 0.4238, 0.5204, 0.2905], ["H", "2i", 0.4388, 0.8958, 0.3487], ["F", "2i", 0.0143, 0.5179, 0.6992], ["F", "2i", -0.0185, 0.5721, 0.8648], ["F", "2i", 0.2521, 0.3741, 0.249], ["F", "2i", 0.3658, 0.1998, 0.901], ["F", "2i", 0.3788, 0.4187, 0.9205], ["F", "2i", 0.3937, 0.1932, 0.0864]], "relaxed_in": "r²SCAN+rVV10", "starting_structure": "a measured one from the Crystallography Open Database"}, "values": {"electron_mass_mₑ": 1.6, "electron_masses_by_direction_mₑ": {"along [101]": 0.56, "at 22° from [10−1]": 28, "at 14° from the normal to the ac plane": "over 50"}, "electron_density_of_states_mass_mₑ": 5.6, "effective_density_of_conduction_states_at_300_K_per_cm3": 3.4e+20, "conduction_bottom_at": "zone-boundary point k = (0.5, 0.5, 0)", "distance_to_the_next_conduction_band_eV": 1.68, "hole_mass_mₑ": 6.1, "hole_masses_by_direction_mₑ": {"at 2° from [101]": 2.1, "at 21° from [10−1]": 49, "at 2° from the normal to the ac plane": "over 50"}, "hole_density_of_states_mass_mₑ": 17, "effective_density_of_valence_states_at_300_K_per_cm3": 1.8e+21, "valence_top_at": "Γ", "distance_to_the_next_valence_band_eV": 0.0}, "ground_state": {"method": "r²SCAN+rVV10", "program": "dft", "energy_above_hull_meV_per_atom": 278, "magnetic_order": "none"}, "notes_on_the_results": {"notes": ["Electrons, whose edge lies at the zone-boundary point k = (0.5, 0.5, 0): 0.56 mₑ along [101], 27.9 at 22° from [10−1] and 110 at 14° from the normal to the ac plane, with a harmonic mean of 1.64. Their density-of-states mass, with all bands and valleys, is 5.64 mₑ. At the edge's own wavevector, the next band lies 1.79 eV higher. Among the states within 0.1 eV of the edge, that vertical distance falls to about 1.68 eV.", "The valence band comes within 0.02 eV of its top at the zone-boundary point k = (0.5, 0.5, 0) too.", "Holes, whose edge lies at Γ: 2.15 mₑ at 2° from [101], 48.9 at 21° from [10−1] and over 350 at 2° from the normal to the ac plane, with a harmonic mean of 6.15. Their band comes within 0.02 eV of that edge at the zone-boundary point k = (0.5, 0.5, 0), where the gap counts as direct. Their density-of-states mass, with all bands and valleys, is 17.2 mₑ. At the edge's own wavevector, the next band lies 0.21 eV lower. Among the states within 0.1 eV of the edge, that vertical distance falls to zero.", "The gap of these bands, 0.64 eV, is well under HSE06's with spin–orbit coupling, 1.37, but HSE06 can overstate the gaps of such compounds, so either may be the nearer.", "The remaining notes are on the crystal's structure and ground state.", "In our tests on compounds of Rh, Ir, Pd, Pt or Au with oxygen or a halogen, so narrow a gap in r²SCAN+rVV10 was typically 45 to 65% narrower than HSE06's, which may itself be too wide."], "on_the_method": {"known_error": "We have no test on bands as narrow as its holes', whose masses depend strongly on the functional, and whose real carriers often hop as small polarons."}}, "run_times": {"this_property": ["r²SCAN+rVV10 single point with band energies, 7 runs (64 atoms, 48 k-points): from 25 s (bands at 1 k-point) to 2.2 min (bands at 320 k-points) on 16 vCPUs (AMD EPYC), summing to 9.6 min.", "BoltzTraP2, band interpolation and Boltzmann transport (64 atoms, 4 bands, 803 irreducible k-points): 29 s on 4 vCPUs (AMD EPYC).", "Together these used 2.6 vCPU-hours."]}}